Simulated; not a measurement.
{"material": "amorphous Hf₅₄Ta₂₈La₁₈ oxide", "family": "amorphous high-κ oxides", "design": {"base": "Hf", "second": "La", "second_percent": 18, "third": "Ta", "third_percent": 28, "fourth": null, "fourth_percent": 0, "nitrogen": 0}, "nominal_atomic_percent": {"Hf": 17.7, "La": 5.9, "O": 67.21, "Ta": 9.18}, "method": "One cell of this glass, which learned potentials quenched from the melt and DFT then relaxed. One cell's values scatter about the glass's. Springs kept the hot anions from pairing. So fast a quench leaves more disorder than a real glass has, and the composition may really crystallise or unmix. VASP then calculated the cells in r²SCAN+rVV10 at one k-point, without spin. A cell counts as relaxed if no force is over 0.15 eV/Å. A learned potential proposes how the ions follow a strain or a field, and directions in which it slides are pinned. That can leave one cell's modulus a fifth too high. The moduli are Voigt's averages, an upper bound. Neighbours are counted within 1.32 times the cation's usual distance to its three nearest anions, and their means are over the cations. The mean bond length averages each kind of bond's median. The formation energy is from the elements' crystals and molecules, whose runs had their own cutoff and k-meshes, with no correction. The electrons' responses are plain r²SCAN's. The spectrum is of independent electrons on a finer mesh, with the empty bands raised by HSE06's shift. Tauc's line is fitted where α is 30,000 to 200,000 per cm, and no gap is given where it ends well below the cells' lowest transitions. The index is at 633 nm, from ε∞ in a finite field, with that spectrum's dispersion.", "check_against_measurements": {"summary": "Against measurements on dense films and bulk glasses of oxides and oxynitrides, this method's mean error, and its root-mean-square error in a change, were: density 1% low and 5% (45 cases); Young's modulus 18% low and 21% (29 cases); index 1% high and 3% (34 cases); dielectric constant κ 3% low and 37% (76 cases); Tauc gap 13% low and 23% (31 cases, and 1 with no value). Over amorphous materials of all sorts, they were 1% high and 2% for 50 bond lengths, and 1% high and 13% for 53 coordination numbers. No formation energy or thermal conductivity was compared.", "properties": {"density": {"bar": "met", "least_change_taken_as_resolved": "12%"}, "Young's modulus": {"bar": "missed, with an error in a change of 21% (23% among films), against a bar of 11% and 64% for predicting no change", "least_change_taken_as_resolved": "26%"}, "refractive index": {"bar": "missed, with an error in a change of 4.1% among films, against a bar of 3.5% and 19% for predicting no change", "least_change_taken_as_resolved": "7%"}, "dielectric constant κ": {"bar": "missed, with an error in a change of 37% (45% among films), against a bar of 15% and 90% for predicting no change", "least_change_taken_as_resolved": "57%"}, "Tauc gap": {"bar": "missed, with an error in a change of 23%, against a bar of 9% and 39% for predicting no change", "least_change_taken_as_resolved": "26%"}, "mean bond length": {"bar": "missed, with an error in a change of 2.7% among films, against a bar of 2% and 22% for predicting no change", "least_change_taken_as_resolved": "4%"}, "mean coordination number": {"bar": "missed, with an error in a change of 13% (15% among films), against a bar of 10% and 69% for predicting no change", "least_change_taken_as_resolved": "17%"}}}, "atoms_in_the_cell": {"Hf": 18, "La": 6, "O": 65, "Ta": 8}, "density_g_per_cm3": 8.388, "youngs_modulus_gpa": 121.458, "mean_coordination": 6.438, "mean_bond_length_angstrom": 2.166, "formation_energy_ev_per_atom": -3.578, "static_dielectric_constant": 20.838, "refractive_index": 2.083, "tauc_gap_ev": 5.019, "bulk_modulus_gpa": 107.563, "shear_modulus_gpa": 46.294, "electronic_dielectric_constant": 4.202, "hse06_gap_between_levels_at_gamma_ev": 4.3, "failures": [], "structure_from_the_learned_potential": {"cubic_cell_side_angstrom": 10.92, "positions_angstrom": {"Hf": [[8.821, 7.395, 2.357], [10.276, 5.631, 10.151], [4.886, 4.381, 6.784], [1.934, 3.236, 4.743], [1.764, 5.827, 7.145], [5.708, 1.408, 9.307], [6.486, 10.355, 6.139], [0.617, 6.558, 4.279], [1.298, 0.335, 5.866], [4.065, 0.958, 3.407], [7.009, 0.329, 1.452], [3.981, 4.428, 9.79], [4.031, 10.292, 0.41], [6.06, 3.625, 1.375], [8.868, 2.408, 10.425], [1.177, 2.71, 8.055], [1.698, 9.668, 2.565], [9.833, 3.909, 2.53]], "La": [[3.435, 9.966, 8.11], [8.052, 9.06, 10.09], [9.324, 8.036, 6.643], [5.191, 7.259, 1.105], [1.965, 2.81, 1.1], [9.41, 10.382, 3.951]], "O": [[2.928, 8.587, 1.245], [2.116, 7.569, 8.478], [3.768, 5.53, 8.042], [0.588, 7.11, 10.801], [0.518, 2.96, 3.114], [10.201, 5.803, 2.881], [8.627, 3.629, 4.205], [3.162, 2.684, 3.024], [0.457, 7.198, 6.226], [4.323, 3.168, 0.449], [2.282, 9.436, 6.155], [2.24, 5.403, 3.306], [3.927, 4.04, 4.988], [0.232, 1.588, 10.773], [2.705, 0.399, 1.687], [8.869, 0.441, 0.326], [7.889, 9.981, 7.714], [10.025, 8.091, 3.86], [1.691, 9.834, 10.199], [5.719, 0.87, 4.825], [10.281, 10.538, 6.394], [7.4, 6.308, 3.158], [6.456, 5.428, 7.808], [4.94, 9.026, 6.095], [6.05, 5.006, 10.684], [6.479, 7.446, 9.989], [1.818, 0.819, 7.851], [7.92, 9.207, 1.828], [4.098, 8.726, 10.024], [0.748, 10.792, 3.949], [8.063, 1.099, 5.951], [6.341, 3.886, 3.415], [3.336, 6.164, 10.772], [7.786, 9.227, 5.162], [3.411, 9.977, 3.797], [8.125, 1.143, 3.117], [0.576, 2.222, 5.996], [4.484, 7.47, 3.518], [10.002, 10.216, 9.112], [0.453, 5.025, 8.499], [8.592, 4.36, 9.655], [6.172, 10.492, 10.589], [5.054, 3.165, 8.482], [3.896, 0.735, 9.914], [8.601, 6.059, 5.761], [2.285, 3.4, 9.663], [2.904, 1.329, 5.109], [0.892, 4.904, 5.416], [3.071, 6.642, 5.559], [8.879, 6.903, 8.828], [5.832, 1.805, 2.514], [5.243, 10.362, 2.021], [10.661, 4.147, 0.536], [10.887, 9.79, 1.416], [8.277, 3.392, 1.326], [10.103, 2.067, 8.419], [5.623, 5.809, 5.304], [1.813, 8.072, 3.751], [2.487, 3.734, 6.917], [6.769, 2.05, 0.099], [7.78, 1.484, 8.842], [6.641, 3.475, 5.834], [8.853, 6.715, 0.488], [5.456, 0.254, 7.716], [4.796, 5.257, 2.128]], "Ta": [[0.052, 10.682, 10.653], [7.292, 5.828, 9.343], [2.297, 7.715, 10.318], [7.357, 5.193, 4.772], [9.063, 0.66, 7.541], [3.495, 8.454, 4.977], [4.023, 5.586, 3.826], [7.01, 2.272, 4.27]]}}, "structure_relaxed_by_dft": {"cubic_cell_side_angstrom": 10.896, "positions_angstrom": {"Hf": [[8.812, 7.361, 2.304], [10.249, 5.563, 10.118], [5.027, 4.422, 6.78], [1.854, 3.181, 4.814], [1.717, 5.726, 7.12], [5.655, 1.423, 9.282], [6.451, 10.318, 6.132], [0.598, 6.537, 4.246], [1.25, 0.302, 5.896], [4.052, 0.969, 3.447], [7.021, 0.349, 1.458], [4.018, 4.482, 9.76], [4.088, 10.267, 0.426], [6.015, 3.639, 1.414], [8.712, 2.522, 10.37], [1.146, 2.621, 8.229], [1.726, 9.677, 2.565], [9.795, 3.851, 2.485]], "La": [[3.427, 9.914, 8.094], [8.076, 9.101, 10.072], [9.319, 8.034, 6.647], [5.17, 7.263, 1.196], [2.035, 2.829, 1.121], [9.399, 10.355, 3.937]], "O": [[2.936, 8.606, 1.241], [2.101, 7.443, 8.473], [3.721, 5.437, 7.959], [0.658, 6.899, 10.884], [0.514, 2.919, 3.1], [10.18, 5.749, 2.787], [8.608, 3.641, 4.149], [3.215, 2.746, 3.104], [0.439, 7.157, 6.194], [4.334, 3.141, 0.401], [2.241, 9.369, 6.156], [2.195, 5.389, 3.272], [3.845, 4.058, 5.141], [0.798, 1.489, 10.472], [2.794, 0.434, 1.728], [9.05, 0.629, 0.305], [7.84, 9.971, 7.693], [10.008, 8.057, 3.784], [1.609, 9.647, 10.088], [5.697, 0.873, 4.834], [10.216, 10.464, 6.361], [7.338, 6.3, 3.058], [6.427, 5.6, 7.805], [4.911, 8.985, 6.099], [6.05, 5.036, 10.686], [6.478, 7.53, 10.051], [1.81, 0.765, 7.849], [7.988, 9.234, 1.765], [4.095, 8.717, 10.007], [0.752, 10.761, 3.954], [8.045, 1.096, 5.905], [6.26, 3.841, 3.474], [3.42, 6.187, 10.76], [7.747, 9.2, 5.134], [3.438, 9.946, 3.807], [8.143, 1.178, 3.079], [0.456, 2.138, 6.02], [4.43, 7.392, 3.528], [9.964, 10.256, 9.023], [0.36, 4.993, 8.478], [8.513, 4.416, 9.585], [6.197, 10.52, 10.561], [5.113, 3.204, 8.466], [3.866, 0.712, 9.9], [8.624, 6.083, 5.648], [2.284, 3.549, 9.687], [2.859, 1.3, 5.126], [0.823, 4.868, 5.371], [3.002, 6.594, 5.532], [8.88, 6.955, 8.817], [5.827, 1.774, 2.504], [5.327, 10.274, 2.034], [10.496, 3.896, 0.415], [0.045, 9.86, 1.391], [8.139, 3.497, 1.341], [10.022, 2.077, 8.507], [5.637, 5.808, 5.262], [1.795, 8.065, 3.734], [2.259, 3.65, 6.959], [6.741, 2.059, 0.1], [7.702, 1.491, 8.781], [6.712, 3.501, 5.851], [8.829, 6.683, 0.438], [5.408, 0.271, 7.689], [4.753, 5.207, 2.139]], "Ta": [[0.098, 10.72, 10.569], [7.265, 5.926, 9.374], [2.273, 7.683, 10.301], [7.364, 5.2, 4.695], [9.039, 0.666, 7.541], [3.454, 8.41, 4.98], [3.964, 5.507, 3.85], [7.016, 2.245, 4.29]]}}, "run_times": ["melt and quench on the learned potential PET-MAD-S 1.6 (with VASP's single points, to correct its pressure), 6 runs (97 to 104 atoms): 7,026 to 10,191 s each on 4 vCPUs (AMD EPYC, Intel Xeon).", "r²SCAN+rVV10 relaxation in VASP, 6 runs (97 to 104 atoms): 669 to 2,925 s each on 16 vCPUs (AMD EPYC, Intel Xeon).", "r²SCAN response to a field in VASP, 4 runs (97 to 104 atoms): 3,132 to 4,641 s each on 16 vCPUs (AMD EPYC).", "r²SCAN+rVV10 force constants in VASP, 4 runs (97 to 104 atoms): 1,076 to 1,495 s each on 16 vCPUs (AMD EPYC, Intel Xeon).", "r²SCAN+rVV10 elastic constants in VASP, 6 runs (97 to 104 atoms): 1,672 to 3,074 s each on 16 vCPUs (AMD EPYC).", "HSE06 levels in VASP, 4 runs (97 to 104 atoms): 439 to 630 s each on 16 vCPUs (AMD EPYC, Intel Xeon).", "r²SCAN optical spectrum in VASP, 4 runs (97 to 104 atoms): 1,072 to 1,415 s each on 16 vCPUs (AMD EPYC)."]}